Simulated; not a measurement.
{"formula": "Sr3Fe2MoO9", "space_group": "C2/m", "property": "lattice thermal conductivity", "of": {"temperature_K": 300}, "method": {"name": "harmonic phonons by finite displacements in r²SCAN+U", "program": "Our DFT code for the forces and phonopy 4.13 for the interpolation, with our own scripts for the force constants and sums", "known_error": "In our tests of r²SCAN, 11 of 136 crystals with a measured structure had an imaginary mode, and in 7 crystals whose lowest mode was at 20i to 73i cm⁻¹, VASP's lay within 9 cm⁻¹ of it."}, "notes": ["Wavevectors q are in the reciprocal axes of the conventional cell.", "The remaining notes are on the crystal's structure and ground state.", "In our tests on oxides, the gap in r²SCAN with a U missed measured ones by 0.5 eV on average, and was about as often too wide as too narrow.", "r²SCAN+U can choose the wrong magnetic order, or give one to a crystal that really has none."], "caution": "Some of these results are doubtful; see the notes after them.", "values": {"conductivity_W_per_m_K": null}, "structure": {"cell": {"a": 17.563, "b": 7.934, "c": 5.549, "beta": 108.28}, "sites": [["Sr", "4g", 0, 0.2345, 0], ["Sr", "8j", 0.1598, 0.2417, 0.6571], ["Fe", "2c", 0, 0, 0.5], ["Fe", "2d", 0, 0.5, 0.5], ["Fe", "4i", 0.164, 0, 0.1633], ["Mo", "4i", 0.3325, 0, 0.8351], ["O", "4h", 0, 0.2555, 0.5], ["O", "4i", 0.0777, 0, 0.3046], ["O", "4i", 0.094, 0, 0.8226], ["O", "4i", 0.2424, 0, 0.5354], ["O", "4i", 0.2662, 0, 0.0486], ["O", "4i", 0.4017, 0, 0.6267], ["O", "4i", 0.4257, 0, 0.1281], ["O", "8j", 0.1699, 0.2583, 0.1692]], "relaxed_in": "r²SCAN+U (U = 2.5 eV on Fe and 2.7 eV on Mo)", "starting_structure": "a calculated one from the Materials Project"}, "ground_state": {"method": "r²SCAN+U", "program": "our DFT code", "energy_above_hull_meV_per_atom": 1, "magnetic_order": "antiferromagnetic"}, "notes_on_the_results": {"notes": ["No conductivity was calculated, since the Boltzmann equation needs every phonon to be real.", "There are imaginary modes at 2 of the 7 wavevectors that were calculated. The lowest calculated mode is 37i cm⁻¹ at q = (2/3, 0, 1/3). It has 82% of its kinetic energy on O and 17% on Sr. O moves furthest. So the crystal would distort at 0 K, unless zero-point motion prevents it. Heat can make such a structure stable, which harmonic phonons can't show."]}, "run_times": {"this_property": ["Our DFT code, r²SCAN+U single point, 296 runs (spin-polarised): from 49 s (60 atoms, 36 k-points) to 14 min (180 atoms, 18 k-points) on 16 vCPUs (Intel Xeon), summing to 18 h.", "Our DFT code, PBEsol+U single point, 2 runs (60 atoms, spin-polarised): 25 s (12 k-points) and 52 s (60 k-points) on 16 vCPUs (Intel Xeon).", "Our DFT code, PBEsol+U relaxation (60 atoms, 12 k-points, spin-polarised, 6 steps): 22 s on 16 vCPUs (AMD EPYC).", "Our DFT code, PBEsol+U single point with band energies, 2 runs (60 atoms, 60 k-points, spin-polarised): 76 s (bands at 44 k-points) and 79 s (bands at 58 k-points) on 16 vCPUs.", "Our DFT code, PBEsol+U DFPT permittivity and Born charges with their ground state (60 atoms, 32 k-points, further k-points of its own for the field's response, spin-polarised): 11 min on 16 vCPUs (Intel Xeon).", "phonopy, phonon spectrum and thermal properties from given force constants (30 atoms): 20 s on 4 vCPUs (AMD EPYC).", "phonopy, phonon density of states from given force constants (30 atoms): 10 s on 4 vCPUs (AMD EPYC).", "Together these used 294 vCPU-hours."]}}